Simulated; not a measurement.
{"formula": "Au2RuF8", "space_group": "P-1", "property": "one free layer's structure and bands, and the energy to peel it off the crystal", "method": {"name": "r²SCAN+rVV10, with HSE06 for the gap that is marked so", "program": "dft", "known_error": "Layers with moments or a Hubbard U are all but untested against measurement, and in our tests of r²SCAN+rVV10 on others its exfoliation energies lay within the wide scatter of measurements for three crystals and 35% under the one measurement for a fourth, the gaps of 11 monolayers were on average a fifth narrower than tunnelling spectra give on a substrate (which itself narrows them), and the ionisation energies of three dichalcogenides were within 0.15 eV of the usual values on a substrate, so that with the narrow gaps their affinities came out 0.4 to 0.6 eV too large, while wide-gap BN's ionisation energy was 1.5 eV too small. Those tests were all without HSE06."}, "notes": ["Those differ slightly, which adds to the error of any difference between the runs, and can by itself fail a check.", "Energies are for each Å² that the layer has in the crystal.", "The gap is called direct or indirect in the zone of the layer's magnetic cell.", "Here k is in the reciprocal vectors of the layer's cell.", "The layer's other figures leave out spin–orbit coupling.", "The free layer keeps the order of spins that it has within the crystal, and no other was tried.", "Without a Hubbard U, r²SCAN can turn an insulating oxide or halide with moments into a metal, so the real layer may have a much wider gap.", "The shortest contact between the crystal's layers is F–F.", "The layer was relaxed with about 14 Å of vacuum between its images, keeping its symmetry, and wasn't tested for distortions or unstable vibrations. Its cell is converged to about 0.3% by its stress, with any steps made between relaxations in fixed cells.", "The space group and the ground state are the bulk crystal's, as are the sizes of the errors in the later notes, though their warnings about the method hold for the layer too.", "The remaining notes are on the crystal's structure and ground state.", "Without a U, r²SCAN+rVV10 can turn an insulating oxide or halide with moments into a metal.", "The magnetic orders were compared without spin–orbit coupling, which is strong on Ru, and can change which is lowest.", "r²SCAN+rVV10 can give a metal moments that are too large, or that the real one lacks, and can choose the wrong order."], "caution": "Some of these results are doubtful; see the notes after them.", "values": {"exfoliation_energy_meV_per_Å2": 21.7, "exfoliation_energy_meV_per_atom": 82, "layer_band_gap_eV": 0.24, "layer_gap_is_direct": true, "layer_valence_top_at": "k = (0, 0.5)", "layer_conduction_bottom_at": "k = (0, 0.5)", "layer_band_gap_hse06_eV": 0.95, "layer_band_gap_with_spin_orbit_eV": 0.17, "layer_ionisation_energy_eV": 7.15, "layer_electron_affinity_eV": 6.91, "layer_magnetic_order": "antiferromagnetic", "layer_thickness_between_outermost_nuclei_Å": 2.5, "layer_strain_when_freed_percent": {"least": -5.3, "greatest": 2.1}, "layer_spacing_in_the_crystal_Å": 3.81, "shortest_contact_between_layers_Å": 2.61}, "structure": {"free_layer": {"layer_group_in_its_standard_setting": "p-1", "cell": {"a": 7.221, "b": 11.061, "gamma": 92.3}, "columns": ["element", "x", "y", "height_Å", "moment_within_its_sphere_μB"], "atoms": [["Au", 0.5659, 0.1084, -0.24, -0.24], ["Au", 0.5659, 0.6083, -0.24, 0.24], ["Au", 0.4341, 0.3916, 0.24, 0.24], ["Au", 0.4341, 0.8917, 0.24, -0.24], ["Ru", 0.0, 0.0, 0.0, 1.49], ["Ru", 0.0, 0.5, 0.0, -1.49], ["F", 0.1597, 0.0708, -1.252, 0.15], ["F", 0.1597, 0.5708, -1.252, -0.15], ["F", 0.7898, 0.0319, -1.135, 0.02], ["F", 0.7898, 0.5319, -1.135, -0.02], ["F", 0.0338, 0.3525, -0.813, -0.17], ["F", 0.0338, 0.8525, -0.813, 0.17], ["F", 0.6354, 0.3046, -0.648, 0.01], ["F", 0.6354, 0.8046, -0.648, -0.01], ["F", 0.3646, 0.1954, 0.648, -0.01], ["F", 0.3646, 0.6954, 0.648, 0.01], ["F", 0.9662, 0.1475, 0.813, 0.17], ["F", 0.9662, 0.6475, 0.813, -0.17], ["F", 0.2102, 0.4681, 1.135, -0.02], ["F", 0.2102, 0.9681, 1.135, 0.02], ["F", 0.8403, 0.4292, 1.252, -0.15], ["F", 0.8403, 0.9292, 1.252, 0.15]], "relaxed_in": "r²SCAN+rVV10"}, "bulk_crystal": {"cell": {"a": 5.43, "b": 6.144, "c": 5.459, "alpha": 98.36, "beta": 67.56, "gamma": 110.95}, "sites": [["Au", "2i", 0.2384, 0.5901, 0.5324], ["Ru", "1a", 0, 0, 0], ["F", "2i", 0.171, 0.9025, 0.6408], ["F", "2i", 0.2913, 0.2862, 0.941], ["F", "2i", 0.2026, 0.8658, 0.1029], ["F", "2i", 0.3446, 0.3051, 0.4172]], "relaxed_in": "r²SCAN+rVV10", "starting_structure": "a calculated one from the Alexandria database"}}, "ground_state": {"method": "r²SCAN+rVV10", "program": "dft", "energy_above_hull_meV_per_atom": 47, "magnetic_order": "antiferromagnetic"}, "notes_on_the_results": {"notes": ["Where the edges lie is less sure than the gap, since other valleys may come close.", "In HSE06, by the DFT code, at the same positions and without spin–orbit coupling, the layer's gap is 0.95 eV. The crystal's gap in HSE06 is 0.39 eV.", "In the DFT code's r²SCAN+rVV10, the layer's gap is 0.17 eV with spin–orbit coupling and 0.24 eV without. The gaps alone don't show whether it has inverted the bands. The run with the coupling was started with the spins along the layer's normal.", "The cell given is the layer's magnetic one, with 2 times the area of its chemical cell.", "The remaining notes are on the crystal's structure and ground state.", "The crystal's relaxation moved far from the starting structure.", "Spin–orbit coupling takes the ground state's density of states at the Fermi level from 0.12 to 0.16 per eV per atom."]}, "run_times": {"this_property": ["r²SCAN+rVV10 single point, 14 runs (22 atoms, spin-polarised): from 24 s (15 k-points, cell with vacuum) to 2.8 min (720 k-points) on 16 vCPUs (AMD EPYC), summing to 27 min.", "r²SCAN+rVV10 relaxation in a fixed cell, 8 runs (22 atoms, 40 k-points, spin-polarised, cell with vacuum): from 51 s (5 steps) to 90 s (7 steps) on 16 vCPUs (AMD EPYC), summing to 8.7 min.", "r²SCAN+rVV10 single point with band energies, 5 runs (22 atoms, spin-polarised, cell with vacuum): from 36 s (15 k-points, bands at 30 k-points) to 1.9 min (15 k-points, bands at 71 k-points) on 16 vCPUs (AMD EPYC), summing to 4.9 min.", "HSE06 single point with band energies, 4 runs (22 atoms, spin-polarised): from 50 s (4 k-points, bands at 2 k-points, cell with vacuum) to 2.6 min (4 k-points, bands at 10 k-points, cell with vacuum) on 32 vCPUs (AMD EPYC), summing to 6.2 min.", "PBEsol+U single point, 12 runs (22 atoms, spin-polarised): from 9 s (12 k-points) to 31 s (4 k-points, cell with vacuum) on 4 vCPUs (AMD EPYC), summing to 4.2 min.", "PBEsol+U search for the lowest filling of the orbitals, 2 runs (22 atoms, spin-polarised, light settings): 79 s (12 k-points) and 3.3 min (4 k-points, cell with vacuum) on 4 vCPUs (AMD EPYC).", "HSE06 single point with band energies, 2 runs (22 atoms, spin-polarised): 16 min (4 k-points, bands at 2 k-points, cell with vacuum) and 18 min (60 k-points, bands at 8 k-points) on 32 vCPUs (AMD EPYC).", "r²SCAN+rVV10+SOC single point with band energies, 2 runs (22 atoms, 12 k-points, cell with vacuum): 9.7 min (bands at 13 k-points) and 15 min (with a search for the band edges over many further k-points) on 16 vCPUs (AMD EPYC).", "Together these used 40 vCPU-hours."]}}